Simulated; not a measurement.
{"formula": "Ag2TeS", "space_group": "P1", "property": "refractive index and optical absorption", "method": {"name": "r²SCAN+rVV10 by independent particles, moved to HSE06's gap, without excitons, local fields, phonons or spin–orbit coupling", "program": "dft", "known_error": "In our tests on 54 crystals with direct gaps over 1.2 eV, it missed the refractive index measured below the gap by 3% on average, while Abbe numbers were about a quarter too high, and absorption near the edge was often only half the measured."}, "notes": ["Local fields, which are strong in a molecule or a molecular ion, would lower the index most along its bonds, and can halve the birefringence. If p, d or f levels of Te form a band edge, spin–orbit coupling mixes them, which can brighten a weak or forbidden transition, though not one that parity forbids, and can shrink the spread between polarisations.", "The onsets share the error of HSE06's gap. In our tests on 80 compounds of Cu or Ag, HSE06 missed the measured gap by 0.35 eV on average, and was usually too narrow.", "Coordinates of k are in the reciprocal axes of the conventional cell.", "The remaining notes are on the crystal's structure and ground state.", "r²SCAN+rVV10 puts Cu's and Ag's filled d levels too high, so such a compound's gap is typically 0.6 to 1.1 eV too narrow, and can close."], "caution": "Some of these results are doubtful; see the notes after them.", "values": {"refractive_index_at_long_wavelengths": 3.31, "electronic_permittivity": 10.9, "refractive_index_at_589_nm": 3.73, "refractive_index_at_589_nm_by_polarisation": {"at 43° from b": 3.37, "at 38° from c": 3.87, "at 8° from a": 3.96}, "birefringence_at_long_wavelengths": 0.582, "birefringence_at_589_nm": 0.595, "abbe_number": null, "onset_of_direct_absorption_at_1_per_μm_eV": 1.23, "onset_above_band_gap_eV": 0.15, "onset_of_direct_absorption_at_10_per_μm_eV": 1.59, "direct_absorption_at_589_nm_per_μm": 18, "efficiency_of_an_ideal_solar_cell_0.5_μm_thick_by_direct_absorption_percent": 27.6}, "structure": {"cell": {"a": 6.109, "b": 5.988, "c": 6.145, "alpha": 77.91, "beta": 67.31, "gamma": 65.83}, "sites": [["Ag", "1a", 0, 0, 0], ["Ag", "1a", 0.0445, 0.5522, 0.5209], ["Ag", "1a", 0.1096, 0.4656, 0.0438], ["Ag", "1a", 0.5042, 0.296, 0.613], ["Te", "1a", 0.3062, 0.0902, 0.3846], ["Te", "1a", 0.4966, 0.6492, 0.8539], ["S", "1a", 0.7031, 0.4102, 0.1487], ["S", "1a", 0.9333, 0.9685, 0.6084]], "relaxed_in": "r²SCAN+rVV10", "starting_structure": "a calculated one from the Alexandria database"}, "ground_state": {"method": "r²SCAN+rVV10", "program": "dft", "energy_above_hull_meV_per_atom": 68, "magnetic_order": "none"}, "notes_on_the_results": {"notes": ["Every transition is moved up by 0.48 eV, which makes the least direct gap 1.21 eV, as in HSE06. The band gap in HSE06 is 1.08 eV, and without phonons nothing is absorbed between the two.", "The transition across r²SCAN+rVV10's least direct gap, at a point near k = (0.45, 0.17, 0.24), is weak: its Kane energy 2|p|²/m is 0.38 eV, as a mean over polarisations. The first transition at that point whose mean Kane energy is 1 eV or more lies 0.98 eV higher.", "Some polarisation reaches 1 per μm at 1.21 eV, and at 1.33 eV all of them do, a spread of 0.12 eV. The first polarisation lies at 41° from a and the last at 41° from c, 90° apart.", "Up to 8 eV, the mean ε₂, smoothed by 0.1 eV, has a peak of 13 at 3.6 eV.", "Light of 589 nm lies above the direct gap, so the index there is the real part of a complex one, which we haven't tested and which can change fast with the wavelength. The mean index rises by 0.0013 from 656 to 486 nm, for an Abbe number of 2049.7, which doesn't count, since the crystal absorbs at or near those wavelengths.", "Sunlight (AM1.5G) offers 44.7 mA/cm² above the band gap of 1.08 eV, of which a film 500 nm thick on a mirror, with no reflection at its front, absorbs 38.4 by direct transitions. With only the radiative loss of a perfect absorber with that gap, a film's efficiency would be 27.6%.", "Spin–orbit coupling, which is left out, narrows the least direct gap by 0.06 eV, and may move the onsets by as much.", "The remaining notes are on the crystal's structure and ground state.", "The crystal's relaxation moved far from the starting structure."]}, "run_times": {"this_property": ["HSE06 single point with band energies (8 atoms, 80 k-points, bands at 10 k-points): 54 s on 16 vCPUs (Intel Xeon).", "HSE06 single point (8 atoms, 80 k-points): 38 s on 16 vCPUs (Intel Xeon).", "r²SCAN+rVV10 single point with independent-particle optics (8 atoms, 192 k-points, 48-point k-mesh for the optics, 96 bands, k·p interpolation between the k-points): 35 s on 16 vCPUs (Intel Xeon).", "r²SCAN+rVV10 single point with independent-particle optics (8 atoms, 192 k-points, 1 k-point for the optics, 13 empty bands): 31 s on 16 vCPUs (Intel Xeon).", "Together these used 42 vCPU-minutes."]}}